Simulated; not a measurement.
{"formula": "Ga2SnTe4", "space_group": "Cccm", "property": "refractive index and optical absorption", "method": {"name": "r²SCAN+rVV10 by independent particles, moved to HSE06's gap, without excitons, local fields, phonons or spin–orbit coupling", "program": "dft", "known_error": "In our tests on 54 crystals with direct gaps over 1.2 eV, it missed the refractive index measured below the gap by 3% on average, while Abbe numbers were about a quarter too high, and absorption near the edge was often only half the measured."}, "notes": ["If p, d or f levels of Te form a band edge, spin–orbit coupling mixes them, which can shrink the spread between polarisations.", "The onsets share the error of HSE06's gap. In our tests on 150 semiconductors to which it gave 1 to 4 eV, HSE06 missed the measured gap by 0.3 eV on average, and was up to about 1 eV too narrow in ionic ones.", "Coordinates of k are in the reciprocal axes of the conventional cell.", "The remaining notes are on the crystal's structure and ground state.", "Without spin–orbit coupling, a narrow gap in r²SCAN+rVV10 of a compound of Sb, Te, Hg or Tl can be too wide as well as too narrow.", "With spin–orbit coupling a gap in r²SCAN+rVV10 is usually too narrow, so it needn't be nearer the real one than the gap without."], "caution": "Some of these results are doubtful; see the notes after them.", "structure": {"cell": {"a": 6.729, "b": 11.336, "c": 11.363}, "sites": [["Ga", "8l", 0.0017, 0.26, 0], ["Sn", "4a", 0, 0, 0.25], ["Te", "8k", 0.25, 0.25, 0.1794], ["Te", "8l", 0.2345, 0.9284, 0]], "relaxed_in": "r²SCAN+rVV10", "starting_structure": "a calculated one from the Alexandria database"}, "values": {"refractive_index_at_long_wavelengths": 3.7, "electronic_permittivity": 13.7, "refractive_index_at_589_nm": 4.66, "refractive_index_at_589_nm_by_polarisation": {"along a": 4.96, "along b": 5.0, "along c": 3.99}, "birefringence_at_long_wavelengths": 0.067, "birefringence_at_589_nm": 1.01, "abbe_number": null, "onset_of_direct_absorption_at_1_per_μm_eV": 1.27, "onset_above_band_gap_eV": 0.13, "onset_of_direct_absorption_at_10_per_μm_eV": 1.71, "direct_absorption_at_589_nm_per_μm": 19, "efficiency_of_an_ideal_solar_cell_0.5_μm_thick_by_direct_absorption_percent": 28.3}, "ground_state": {"method": "r²SCAN+rVV10", "program": "dft", "energy_above_hull_meV_per_atom": 43, "magnetic_order": "none"}, "notes_on_the_results": {"notes": ["Every transition is moved up by 0.31 eV, which makes the least direct gap 1.22 eV, as in HSE06. The band gap in HSE06 is 1.14 eV, and without phonons nothing is absorbed between the two.", "The transition across r²SCAN+rVV10's least direct gap, at a point near k = (0.27, 1, 0), is allowed: its Kane energy 2|p|²/m is 2.67 eV, as a mean over polarisations (0.00 along a, 0.00 along b and 8.0 along c).", "Some polarisation reaches 1 per μm at 1.23 eV, and at 1.80 eV all of them do, a spread of 0.58 eV. By axis, it is first reached at 1.80 eV along a, 1.68 eV along b and 1.23 eV along c.", "Up to 8 eV, the mean ε₂, smoothed by 0.1 eV, has a peak of 24 at 3.0 eV.", "Light of 589 nm lies above the direct gap, so the index there is the real part of a complex one, which we haven't tested and which can change fast with the wavelength. The mean index rises by 0.3792 from 656 to 486 nm, for an Abbe number of 9.7, which doesn't count, since the crystal absorbs at or near those wavelengths.", "Sunlight (AM1.5G) offers 43.0 mA/cm² above the band gap of 1.14 eV, of which a film 500 nm thick on a mirror, with no reflection at its front, absorbs 36.5 by direct transitions. With only the radiative loss of a perfect absorber with that gap, a film's efficiency would be 28.3%.", "Spin–orbit coupling, which is left out, narrows the least direct gap by 0.08 eV, and may move the onsets by as much."]}, "run_times": {"this_property": ["HSE06 single point with band energies (14 atoms, 32 k-points, bands at 5 k-points): 31 s on 16 vCPUs (AMD EPYC).", "r²SCAN+rVV10 single point with independent-particle optics (14 atoms, 81 k-points, 180 bands, k·p interpolation between the k-points): 1.9 min on 4 vCPUs (AMD EPYC).", "r²SCAN+rVV10 single point with independent-particle optics (14 atoms, 81 k-points, 1 k-point for the optics, 23 empty bands): 51 s on 4 vCPUs (AMD EPYC).", "Together these used 19 vCPU-minutes."]}}